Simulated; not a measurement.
{"formula": "CuMn2O6", "space_group": "P-31m", "property": "magnetic moments under pressure", "method": {"name": "r²SCAN+U (U = 1.7 eV on Mn), from cells of slightly less and more volume with the shape and atoms relaxed, at 0 K", "program": "dft", "known_error": "In our tests of r²SCAN on three strongly magnetic metals, the net moment's fall with pressure was within 12% of the measured one in two of them, but three times too small in YFe₂, and in 29 crystals whose d ln m/d ln V was 1 or more, another meta-GGA found no magnetic order in half, and typically differed by a factor of two in the rest."}, "notes": ["The remaining notes are on the crystal's structure and ground state.", "r²SCAN binds monovalent Cu in oxides too weakly against divalent Cu and the metal, by about 0.1 eV for each Cu atom in our test against measurement. So it makes Cu₂O unstable against CuO and Cu, though the real one is stable.", "r²SCAN+U can choose the wrong magnetic order, or give one to a crystal that really has none."], "caution": "Some of these results are doubtful; see the notes after them.", "values": {"log_moment_slope_with_log_volume": 0.74, "hydrostatic_bulk_modulus_GPa": 177}, "structure": {"cell": {"a": 4.825, "c": 4.176}, "sites": [["Cu", "1a", 0, 0, 0], ["Mn", "2d", "1/3", "2/3", 0.5], ["O", "6k", 0.3518, 0, 0.2552]], "relaxed_in": "r²SCAN+U (U = 1.7 eV on Mn)", "starting_structure": "a calculated one, made by putting other elements into a structure from the Materials Project or the Crystallography Open Database and relaxing it with the learned potential PET-OMat"}, "ground_state": {"method": "r²SCAN+U", "program": "dft", "energy_above_hull_meV_per_atom": 123, "magnetic_order": "ferrimagnetic"}, "notes_on_the_results": {"notes": ["With 2% less and more volume (steps of 0.02 in ln V), and the shape and atoms relaxed, in the same magnetic order, the pressure changes by +3.73 and −3.36 GPa, which is a bulk modulus of 177 GPa. Each 1% of volume changes a by 0.27% and c by 0.46%.", "The integral of the spin density's size, which is 0.97 μB per atom, changes by −1.47% when squeezed and by +1.50% when stretched, so d ln m/d ln V is 0.74. The net moment doesn't change.", "Its elastic constants didn't settle whether the structure is mechanically stable, and these results are for it with its symmetry kept.", "The remaining notes are on the crystal's structure and ground state.", "The crystal comes out as a metal with its U, which suits insulators: a U favours moments, and an order of charges or orbitals that would open a gap can be missed."]}, "run_times": {"this_property": ["r²SCAN+U relaxation in a fixed cell, 5 runs (9 atoms, 1,200 k-points, spin-polarised): from 11 s (1 step) to 20 s (3 steps) on 16 vCPUs (AMD EPYC), summing to 78 s."]}}